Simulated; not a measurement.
{"formula": "YInTeO6", "space_group": "P312", "property": "relaxed structure and formation energy", "method": {"name": "r²SCAN", "program": "dft", "known_error": "On oxides and halides in our tests, it missed measured formation enthalpies by 0.07 eV per atom and volumes by 1% on average. Its competing phases and elements may have used any of our builds. Put on one zero, their energies agreed within 0.13 meV per atom in nine of ten, but about one magnetic run in fifty ended in another state."}, "notes": ["A learned potential took the relaxation's first steps, and DFT finished it. No distortion of lower symmetry was looked for, except any that an order of spins or orbitals brings, so the crystal may be unstable against one.", "The values with spin–orbit coupling rest on a further run, with no atom moved. All the others leave it out.", "The hull is built from a list of measured and predicted phases of these elements, in the same method. Most of those were relaxed by a learned potential and then loosely by DFT, which in a few left the potential's cell as it was.", "In our tests the cohesive energies of 22 transition metals missed by 0.4 eV per atom on average, and a compound carries its elements' errors in proportion.", "Our list of phases has no other structure of this formula, so none was compared.", "The gap in r²SCAN is typically 20 to 30% too narrow, by our tests."], "structure": {"cell": {"a": 5.337, "c": 4.815}, "sites": [["Y", "1a", 0, 0, 0], ["In", "1d", "1/3", "2/3", 0.5], ["Te", "1f", "2/3", "1/3", 0.5], ["O", "6l", 0.3691, 0.0316, 0.7257]], "relaxed_in": "r²SCAN", "before_relaxation": {"source": "a calculated one from the Alexandria database", "space_group": "P312", "cell": {"a": 5.399, "c": 4.868}, "sites": [["Y", "1a", 0, 0, 0], ["In", "1d", "1/3", "2/3", 0.5], ["Te", "1f", "2/3", "1/3", 0.5], ["O", "6l", 0.3683, 0.0313, 0.7266]]}}, "values": {"formation_energy_eV_per_atom": -2.144, "energy_above_hull_meV_per_atom": 41, "cohesive_energy_eV_per_atom": 5.01, "band_gap_eV": 3.5, "gap_is_direct": false, "least_direct_gap_eV": 3.72, "density_g_per_cm3": 5.98, "volume_Å3_per_atom": 13.19, "magnetic_order": "none", "formation_energy_with_spin_orbit_eV_per_atom": -2.135, "band_gap_with_spin_orbit_eV": 3.5, "least_direct_gap_with_spin_orbit_eV": 3.72, "dimensions_of_bonding": 3, "is_polar": false, "nearest_neighbours_Å": {"Te–O": 1.93, "In–O": 2.15, "Y–O": 2.31}, "neighbours": {"Y": "6 O at 2.31 Å [YO₆ octahedron, angles 85 to 95°]", "In": "6 O at 2.15 Å [InO₆ octahedron, angles 77 to 97°]", "Te": "6 O at 1.93 Å [TeO₆ octahedron]", "O": "1 Te at 1.93 Å, 1 In at 2.15 Å and 1 Y at 2.31 Å"}, "shortest_distances_of_other_pairs_Å": {"Y–In": 3.91}, "lowest_mixture_of_other_formulas": [{"formula": "In2TeO6", "space_group": "P321", "share_of_atoms": 0.5, "formation_energy_eV_per_atom": -1.581, "structure_is_from": "the Materials Project"}, {"formula": "Y2TeO6", "space_group": "P2_12_12_1", "share_of_atoms": 0.5, "formation_energy_eV_per_atom": -2.789, "structure_is_from": "the Materials Project"}], "energy_above_that_mixture_meV_per_atom": 41}, "notes_on_the_results": {"notes": ["Through its 6 O, Y shares corners with 6 In and 6 Te. Through its 6 O, In shares edges with 3 Te, and corners with 6 Y. Through its 6 O, Te shares edges with 3 In, and corners with 6 Y.", "The formation energy is relative to hcp Y (ferromagnetic in r²SCAN, unlike the real metal; the moments lower that metal by about 40 meV per Y atom), tetragonal In, trigonal Te and O₂ molecules.", "No moments survive from a start with parallel spins.", "The band gap is indirect, from a point near k = (0.66, −0.32, 0.14) to Γ. The least direct gap lies at Γ. Here k is in the reciprocal axes of the conventional cell."]}, "run_times": {"relaxation_and_ground_state": ["The learned potential PET-MAD, first guess at the structure, which DFT may not use (9 atoms): 15 s on 4 vCPUs (AMD EPYC).", "r²SCAN single point, 3 runs (9 atoms): from 6 s (4×4×4 k-mesh) to 11 s (96 k-points, spin-polarised) on 4 vCPUs (AMD EPYC), summing to 27 s.", "r²SCAN relaxation (9 atoms, 96 k-points, 6 steps): 13 s on 4 vCPUs (AMD EPYC).", "r²SCAN single point with band energies, 3 runs (9 atoms, 96 k-points): from 7 s (bands at 12 k-points) to 15 s (bands at 82 k-points) on 4 vCPUs (AMD EPYC), summing to 30 s.", "r²SCAN+SOC single point with band energies (9 atoms, 4×4×4 k-mesh, bands at 11 k-points): 13 s on 4 vCPUs (AMD EPYC).", "Together these used 6.5 vCPU-minutes."]}}